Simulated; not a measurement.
{"material": "Fm-3m Ca(111) on P6₃/mmc Ti₂AlC(0001)", "family": "joints between two conductors", "design": {"substrate": "Ti2AlC", "film": "Ca", "fit": 1}, "method": "One abrupt interface between two stoichiometric slabs in vacuum, at 0 K, with the film strained to the substrate. Indices are on the axes of each space group's standard setting. Each crystal was relaxed beforehand in r²SCAN+rVV10 in VASP. The learned potential PET-MAD ranked its faces and endings, and with D3 chose the arrangement, and but for magnetic metals and some other magnets set the film's thinning and inner displacements and each slab's far face, which DFT holds as they are. r²SCAN+rVV10 in our DFT code (PAW, 480 eV, dipole correction) relaxed up to 6 Å on each side of the interface, and the same atoms of each slab alone, for up to three pairs of endings. The values are those of the pair with the highest work of separation less the cost of its two cuts, which is the potential's less what the bare slabs gain in DFT.", "check_against_measurements": {"summary": "The works were compared with published values for 30 pairs. The 6 pairs of solid elements, whose values rest on estimated surface energies, were 0.27 J/m² off (root mean square), but the 24 of a metal on a carbide, nitride or boride, mostly measured as liquid drops and then raised by 28% (the median by which the solid metals' calculated surface energies exceed their liquids' measured surface tensions), were 1.3 J/m² too high on average, and their differences hardly beat predicting none (1.15 against 1.26 J/m²). The work functions of 41 faces, nearly all of elements, were 0.31 eV off, and 0.11 eV too low on average. Works between other compounds, and the distance, are unchecked. About a fifth of the library was added after this comparison: most of its magnets, ordered alloys and semimetals, every crystal of over 24 atoms, and those with Pr, Nd or a noble gas.", "properties": {"work of separation": {"bar": "missed, with an error in a change of 1.18 J/m², against a bar of 0.45 and 1.44 for predicting no change", "least_change_taken_as_resolved": "1.45 J/m²"}, "contact potential": {"bar": "missed, with an error in a change of 0.41 eV, against a bar of 0.30 and 0.82 for predicting no change", "least_change_taken_as_resolved": "0.45 eV"}}}, "warnings": ["Nothing tests how far the two crystals would react in time, or whether this interface could be grown. Other faces, endings or oxygen contents can give very different values."], "substrate": {"formula": "Ti2AlC", "space_group": "P6_3/mmc", "lattice_lengths_A": [3.052, 3.052, 13.682], "face": "(0001)", "cells_in_the_ending": 1, "outer_planes_before_relaxing": "Ti, C at 1.1 Å, Ti at 2.3 Å", "on_the_relaxed_bare_face": "each element's outermost atom lies at a depth of 0.0 Å for Ti, 1.1 Å for C and 4.6 Å for Al", "bare_work_function_eV": 4.82}, "film": {"formula": "Ca", "space_group": "Fm-3m", "lattice_lengths_A": [5.555, 5.555, 5.555], "face": "(111)", "cells_in_the_ending": 1, "outer_planes_before_relaxing": "Ca, Ca at 3.2 Å", "note": "The lattice lengths are the unstrained crystal's, and the bare levels the strained film's.", "bare_work_function_eV": 3.0}, "fit": "4 cells of Ca(111) on 7 of Ti₂AlC(0001), with [01-1] along [5-4-10], in 56.5 Å² and 72 atoms; the film is strained by +2.8% and +2.8% in the plane and −0.8% along its normal", "values": {"work_of_separation_J_per_m2": 2.11, "shortest_distance_across_A": 3.04, "contact_potential_eV": -1.82}, "standard_errors": {}, "definitions": {"work_of_separation_J_per_m2": "The energy to part the interface into two relaxed slabs, with the film still strained.", "shortest_distance_across_A": "The shortest distance between an atom of the substrate and one of the film.", "contact_potential_eV": "The film's work function less the substrate's, on the bare faces that join."}, "search": ["the learned potential PET-MAD, with D3's dispersion, relaxed 32 placings of 2 pairs of endings, and has a work of separation of 2.17 J/m² for this one", "Ti₂AlC ends, before relaxing and in one cell of its face, in Ti, C at 1.1 Å, Ti at 2.3 Å"], "other_endings": ["in the same DFT with Ti₂AlC ending in Al, Ti at 2.3 Å, which ranks 0.52 J/m² behind: contact potential −1.28 eV and work of separation 1.61 J/m², with a bare work function of 4.28 eV for Ti₂AlC and Ca–Al nearest across (its joined cell's furthest atom, of Al, moved 1.18 Å)"], "bonding": "shortest distance across 3.04 Å (Ca–Ti, the film's atom first); contacts within 1.17 times their covalent radii and 0.7 Å of both atoms' shortest: Ca–Ti 17.7 per nm² at 3.04–3.80 Å", "structure": {"cell_A": [[-1.526, 7.929, 0.0], [-6.104, -5.286, 0.0], [0.0, 0.0, 38.4]], "symbols": "Al Ti C Ti Al Ti C Ti Al Ti C Ti Al Ti C Ti Al Ti C Ti Al Ti C Ti Al Ti C Ti Al Ti C Ti Al Ti C Ti Al Ti C Ti Al Ti C Ti Al Ti C Ti Al Ti C Ti Al Ti C Ti Ca Ca Ca Ca Ca Ca Ca Ca Ca Ca Ca Ca Ca Ca Ca Ca", "substrate_atoms": 56, "positions_from_the_learned_potential_A": [[-4.57, -0.88, 7.31], [-3.05, -1.76, 9.55], [-4.58, -2.64, 10.71], [-4.58, -0.88, 11.85], [-3.05, -1.76, 14.1], [-4.59, -0.88, 16.33], [-4.57, -2.66, 17.47], [-3.05, -1.74, 18.55], [-6.1, 1.76, 7.31], [-4.58, 0.88, 9.55], [-6.1, -0.0, 10.71], [-6.1, 1.76, 11.85], [-4.58, 0.88, 14.1], [-6.11, 1.76, 16.37], [-6.12, -0.01, 17.5], [-4.61, 0.84, 18.64], [-3.05, 1.76, 7.31], [-1.52, 0.88, 9.55], [-3.05, -0.0, 10.71], [-3.05, 1.76, 11.85], [-1.53, 0.88, 14.1], [-3.05, 1.77, 16.36], [-3.06, 0.01, 17.47], [-1.56, 0.89, 18.67], [-4.57, 4.4, 7.31], [-3.05, 3.52, 9.55], [-4.58, 2.64, 10.71], [-4.58, 4.4, 11.85], [-3.05, 3.52, 14.1], [-4.57, 4.39, 16.35], [-4.57, 2.64, 17.51], [-3.05, 3.54, 18.69], [-6.1, -3.53, 7.31], [-6.1, 3.52, 9.55], [-7.63, 2.64, 10.71], [-6.1, -3.52, 11.85], [-6.1, 3.52, 14.1], [-6.11, -3.54, 16.36], [-7.63, 2.64, 17.53], [-6.07, 3.53, 18.67], [-1.52, 4.4, 7.31], [-6.1, -1.76, 9.55], [-1.52, 2.64, 10.71], [-1.52, 4.4, 11.85], [-6.1, -1.76, 14.1], [-1.52, 4.39, 16.36], [-1.53, 2.64, 17.52], [-6.07, -1.8, 18.65], [-1.52, -0.88, 7.31], [-1.52, 6.17, 9.55], [-3.05, 5.29, 10.71], [-1.52, -0.88, 11.85], [-1.53, 6.17, 14.1], [-1.51, -0.87, 16.35], [-3.04, 5.28, 17.49], [-1.54, 6.17, 18.68], [-3.87, 1.76, 31.09], [-5.39, -2.64, 27.98], [-1.56, 2.21, 24.81], [-6.13, -4.88, 21.53], [-6.16, -4.84, 31.09], [-3.1, 3.97, 27.98], [-5.38, 3.53, 24.8], [-3.78, 1.76, 21.53], [-3.11, -2.2, 31.09], [-6.16, 1.32, 27.98], [-2.36, 6.17, 24.8], [-0.88, 4.44, 21.53], [-6.92, -0.88, 31.09], [-2.34, 0.0, 27.98], [-4.63, -0.43, 24.79], [-3.18, -2.24, 21.49]], "relaxed_positions_A": [[-4.57, -0.88, 7.31], [-3.05, -1.76, 9.55], [-4.58, -2.64, 10.71], [-4.58, -0.88, 11.85], [-3.05, -1.76, 14.1], [-4.57, -0.89, 16.37], [-4.56, -2.65, 17.53], [-3.03, -1.74, 18.62], [-6.1, 1.76, 7.31], [-4.58, 0.88, 9.55], [-6.1, -0.0, 10.71], [-6.1, 1.76, 11.85], [-4.58, 0.88, 14.1], [-6.1, 1.76, 16.39], [-6.1, -0.01, 17.54], [-4.58, 0.86, 18.65], [-3.05, 1.76, 7.31], [-1.52, 0.88, 9.55], [-3.05, -0.0, 10.71], [-3.05, 1.76, 11.85], [-1.53, 0.88, 14.1], [-3.05, 1.76, 16.38], [-3.04, 0.0, 17.52], [-1.54, 0.9, 18.67], [-4.57, 4.4, 7.31], [-3.05, 3.52, 9.55], [-4.58, 2.64, 10.71], [-4.58, 4.4, 11.85], [-3.05, 3.52, 14.1], [-4.56, 4.39, 16.38], [-4.56, 2.64, 17.55], [-3.03, 3.54, 18.69], [-6.1, -3.53, 7.31], [-6.1, 3.52, 9.55], [-7.63, 2.64, 10.71], [-6.1, -3.52, 11.85], [-6.1, 3.52, 14.1], [-6.09, -3.54, 16.38], [-7.62, 2.64, 17.56], [-6.07, 3.53, 18.68], [-1.52, 4.4, 7.31], [-6.1, -1.76, 9.55], [-1.52, 2.64, 10.71], [-1.52, 4.4, 11.85], [-6.1, -1.76, 14.1], [-1.52, 4.4, 16.38], [-1.52, 2.64, 17.54], [-6.08, -1.78, 18.65], [-1.52, -0.88, 7.31], [-1.52, 6.17, 9.55], [-3.05, 5.29, 10.71], [-1.52, -0.88, 11.85], [-1.53, 6.17, 14.1], [-1.51, -0.88, 16.38], [-3.04, 5.28, 17.54], [-1.51, 6.17, 18.68], [-3.88, 1.8, 31.13], [-5.4, -2.6, 28.02], [-1.58, 2.22, 24.86], [-6.15, -4.89, 21.57], [-6.17, -4.8, 31.13], [-3.11, 4.0, 28.02], [-5.4, 3.52, 24.88], [-3.83, 1.75, 21.58], [-3.11, -2.16, 31.13], [-6.16, 1.36, 28.02], [-2.36, 6.17, 24.87], [-0.81, 4.43, 21.57], [-6.93, -0.84, 31.13], [-2.35, 0.04, 28.02], [-4.64, -0.43, 24.88], [-3.15, -2.26, 21.61]], "largest_force_eV_per_A": 0.008}, "run_times": ["structure search with the learned potential PET-MAD and D3 (72 atoms): 68 s on 16 vCPUs (Intel Xeon).", "r²SCAN+rVV10 relaxation of a slab in our DFT code, 4 runs (56 to 72 atoms): 36 to 227 s each on 16 vCPUs (AMD EPYC).", "r²SCAN+rVV10 single point of a slab in our DFT code, 4 runs (56 to 72 atoms): 68 to 379 s each on 16 vCPUs (AMD EPYC, Intel Xeon).", "r²SCAN+rVV10 relaxation of a slab in our DFT code (16 atoms): 18 s on 16 vCPUs (AMD EPYC).", "r²SCAN+rVV10 single point of a slab in our DFT code (16 atoms): 36 s on 16 vCPUs (AMD EPYC)."]}